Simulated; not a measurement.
{"formula": "Cr2Os3Ir3", "space_group": "Pm", "property": "magnetic ground state among collinear orders", "method": {"name": "r²SCAN", "program": "dft", "known_error": "On metals of V to Ni other than oxides and halides in our tests, it told rightly whether a magnet has a net moment or is an antiferromagnet in 82 of 96, made strong magnets' net moments 14% too large on average, and gave moments to 13 of 22 that have no magnetic order. Its competing phases and elements may have used any of our builds. Put on one zero, their energies agreed within 0.13 meV per atom in nine of ten, but about one magnetic run in fifty ended in another state."}, "notes": ["The moments are spins alone, and a site's is that within a sphere whose radius is about 0.4 of its atom's shortest bond.", "A label such as Cr1 counts that element's sites, in the structure's order.", "The values with spin–orbit coupling rest on a further run, with no atom moved and the spins started along c. All the others leave it out.", "r²SCAN puts the magnetic metals Cr, Fe and Co too low in energy beside many of their compounds, so one that has been made can seem unstable, most of all where that element is among its competing phases.", "Plain r²SCAN's moments in the antiferromagnetic metals that we tested were about right where the measured ones are large, but 1 to 2 μB too high where those are about 2 μB or less. Plain r²SCAN also gives moments, small or large, to many metals that have no magnetic order."], "caution": "Some of these results are doubtful; see the notes after them.", "structure": {"cell": {"a": 5.394, "b": 4.27, "c": 5.415, "beta": 119.81}, "sites": [["Cr", "1a", 0, 0, 0], ["Cr", "1b", 0.3317, 0.5, 0.675], ["Os", "1a", 0.0038, 0, 0.5129], ["Os", "1a", 0.49, 0, 0.9966], ["Os", "1b", 0.8362, 0.5, 0.6768], ["Ir", "1a", 0.4949, 0, 0.5063], ["Ir", "1b", 0.3254, 0.5, 0.1648], ["Ir", "1b", 0.8305, 0.5, 0.1647]], "relaxed_in": "r²SCAN", "starting_structure": "a calculated one from the Open Quantum Materials Database"}, "values": {"magnetic_order": "antiferromagnetic", "kind_of_order_is_decided_in_this_method": false, "net_moment_μB_per_formula_unit": 0.0, "site_moments_μB": {"Cr1": [1.34, -1.34], "Cr2": [1.34, -1.34], "Os1": [0.11, -0.11], "Os2": [0.11, -0.11], "Os3": [0.1, -0.1], "Ir1": [0.04, -0.04], "Ir2": [0.05, -0.05], "Ir3": [0.04, -0.04]}, "with_spin_orbit": {"sizes_of_spin_moments_μB": {"Cr": 1.34}}, "without_it_on_the_same_k_points": {"sizes_of_spin_moments_μB": {"Cr": 1.33}}, "list_of_orders": [{"order": "parallel spins", "energy_meV_per_magnetic_atom": 0}, {"order": "the ground state's order (spins opposed in half of the Cr1–Cr2 pairs at 3.74 Å, half at 3.78 Å, half at 3.82 Å, none of the Cr1–Cr1 pairs at 5.39 Å and none at 5.41 Å)", "energy_meV_per_magnetic_atom": 2.6}, {"order": "spins opposed in none of the Cr1–Cr2 pairs at 3.74 Å, none at 3.78 Å, all at 3.82 Å, none of the Cr1–Cr1 pairs at 5.39 Å and all at 5.41 Å (1.0 μB on Cr)", "energy_meV_per_magnetic_atom": 4.7}, {"order": "spins opposed in all of the Cr1–Cr2 pairs at 3.74 Å, all at 3.78 Å, all at 3.82 Å, none of the Cr1–Cr1 pairs at 5.39 Å and none at 5.41 Å (0.9 μB on Cr)", "energy_meV_per_magnetic_atom": 11.9}]}, "ground_state": {"method": "r²SCAN", "program": "dft", "energy_above_hull_meV_per_atom": 54}, "notes_on_the_results": {"notes": ["By their coarse meshes of k-points, the list's energies can be several meV off.", "The magnetic order is undecided, since the lowest states are too close to rank with confidence. One of them has a net moment of 0.7 μB per formula unit, and the values are for another. Spins are opposed in half of the Cr1–Cr2 pairs at 3.74 Å and in half at 3.79 Å. The spins form alternating (012) layers, 2.1 Å apart.", "This is the lowest state found from 19 collinear starts. The list's distances and energies, per Cr, are from rougher runs with fewer k-points, on the structure relaxed from parallel spins. With the two compared states relaxed and with the full k-points, this state lies 0.5 meV per Cr below parallel spins. The list leaves out further states, from +19.6 up."]}}